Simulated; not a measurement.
{"material": "amorphous Ta₀.₈Al₀.₂O₂.₃ on GaN", "family": "amorphous insulators on GaN and silicon carbide", "design": {"channel": "GaN", "host": "Ta", "guest": "Al", "share": 0.2, "nitrogen": 0}, "what": "one periodic stack of amorphous Ta₀.₈Al₀.₂O₂.₃ and GaN(0001), with two interfaces", "formula": "Al6Ga120Ta24H18N120O78", "method": "Quenched from the melt with the learned potential PET-MAD, and partly relaxed in r²SCAN with the channel's inner planes held. The barriers use this stack's line-up, HSE06 edges for the channel, and dielectric-dependent PBE0 edges for the vibrating glass. The channel is two mirrored halves, whose backs are capped with hydrogen and face each other across a gap.", "check_against_measurements": {"summary": "Barriers for holes were compared with 18 photoemission values from three groups, mostly of simple oxides on GaN. A change of insulator within one group's values was 0.63 eV off, against 1.03 eV for predicting no change, but among the metal oxides alone it was hardly better than predicting no change. Barriers for electrons failed the same check (1.6 eV off, no better than no change), and oxynitrides, the interface's own dipole and the other properties are unchecked.", "properties": {"barrier for holes": {"bar": "missed, with an error in a change of 0.63 eV, where 0.5 was allowed and predicting no change gives 1.03", "least_change_taken_as_resolved": "0.65 eV"}}, "failed": {"barrier for electrons": "an error in a change of 1.63 eV, against a bar of 0.50 and 1.60 for predicting no change"}}, "known_limit": "Against 12 measured cases on GaN and SiC, ten of this method's conduction edges were within about 0.8 eV, as often high as low. MgO's was about 3 eV too low, and that of an oxide of Al and Ti 1.5 eV too high. So a change in the barrier for electrons between insulators was no better than predicting none.", "caveats": ["By our own rule, a cell is partly crystallised if its cations' strongest Bragg peak is over half a perfect crystal's. Glassy ones have 0.15 to 0.4 of it, and some lie between.", "The hybrid's gaps of these glasses can miss those of real films by about 2 eV either way. Silica's is 9.9 eV against a measured 8.9 (Afanas'ev and Stesmans, 2000), and MgO's barriers on GaN are 2.3 eV for holes and 0.1 for electrons, against a measured 1.2 and 2.8 (Supardan and colleagues, 2019)."], "against_photoemission": "This very pair wasn't compared. In the check's Ta₂O₅ on GaN, the insulator's conduction edge over the channel's valence edge is 0.78 eV above one group's measured value, and the barrier for holes is 0.44 eV above one group's measured value. This design may miss by another amount.", "quench_ps": 13.8, "partly_crystallised": false, "strongest_bragg_peak_of_the_cations": 0.277, "barriers_ev": {"electrons": 1.4, "holes": 1.115}, "r2scan_gap_at_one_k_point_ev": 2.09, "largest_force_left_ev_angstrom": 0.111, "structure_from_learned_potential": {"lattice_angstrom": [[9.567, 5.524, 0.0], [-9.567, 5.524, 0.0], [0.0, 0.0, 45.879]], "sites_fractional": [["Ga", 0.9996, 0.5023, 0.611], ["Ga", 0.1686, 0.8383, 0.6118], ["Ga", 0.002, 0.0021, 0.6127], ["Ga", 0.1674, 0.3428, 0.6112], ["Ga", 0.3409, 0.6711, 0.6124], ["Ga", 0.3323, 0.1684, 0.6105], ["Ga", 0.5043, 0.5077, 0.614], ["Ga", 0.6735, 0.837, 0.6111], ["Ga", 0.5015, 0.0046, 0.6126], ["Ga", 0.666, 0.3375, 0.609], ["Ga", 0.8379, 0.6672, 0.6112], ["Ga", 0.8359, 0.1725, 0.6103], ["N", 0.1715, 0.67, 0.599], ["N", 0.3351, 0.0022, 0.5972], ["N", 0.1648, 0.1725, 0.5984], ["N", 0.339, 0.5049, 0.5976], ["N", 0.5056, 0.8385, 0.5985], ["N", 0.4979, 0.3382, 0.5984], ["N", 0.6711, 0.6685, 0.5976], ["N", 0.8376, 0.0058, 0.5981], ["N", 0.6665, 0.1689, 0.5971], ["N", 0.8347, 0.5025, 0.5961], ["N", 0.0021, 0.837, 0.5969], ["N", 0.0006, 0.3382, 0.5963], ["Ga", 0.1676, 0.6672, 0.5557], ["Ga", 0.3336, 0.9998, 0.555], ["Ga", 0.1656, 0.1672, 0.5554], ["Ga", 0.3347, 0.5008, 0.5553], ["Ga", 0.5007, 0.8341, 0.5555], ["Ga", 0.4993, 0.3346, 0.5553], ["Ga", 0.6671, 0.6662, 0.5553], ["Ga", 0.8344, 0.0007, 0.5552], ["Ga", 0.6663, 0.1663, 0.5549], ["Ga", 0.834, 0.5009, 0.5543], ["Ga", 0.0002, 0.8338, 0.555], ["Ga", 0.0002, 0.3341, 0.5545], ["N", 0.0, 0.5, 0.541], ["N", 0.1667, 0.8333, 0.541], ["N", 0.0, 0.0, 0.541], ["N", 0.1667, 0.3333, 0.541], ["N", 0.3333, 0.6667, 0.541], ["N", 0.3333, 0.1667, 0.541], ["N", 0.5, 0.5, 0.541], ["N", 0.6667, 0.8333, 0.541], ["N", 0.5, 0.0, 0.541], ["N", 0.6667, 0.3333, 0.541], ["N", 0.8333, 0.6667, 0.541], ["N", 0.8333, 0.1667, 0.541], ["Ga", 0.0, 0.5, 0.4983], ["Ga", 0.1667, 0.8333, 0.4983], ["Ga", 0.0, 0.0, 0.4983], ["Ga", 0.1667, 0.3333, 0.4983], ["Ga", 0.3333, 0.6667, 0.4983], ["Ga", 0.3333, 0.1667, 0.4983], ["Ga", 0.5, 0.5, 0.4983], ["Ga", 0.6667, 0.8333, 0.4983], ["Ga", 0.5, 0.0, 0.4983], ["Ga", 0.6667, 0.3333, 0.4983], ["Ga", 0.8333, 0.6667, 0.4983], ["Ga", 0.8333, 0.1667, 0.4983], ["N", 0.1667, 0.6667, 0.4844], ["N", 0.3333, 1.0, 0.4844], ["N", 0.1667, 0.1667, 0.4844], ["N", 0.3333, 0.5, 0.4844], ["N", 0.5, 0.8333, 0.4844], ["N", 0.5, 0.3333, 0.4844], ["N", 0.6667, 0.6667, 0.4844], ["N", 0.8333, 1.0, 0.4844], ["N", 0.6667, 0.1667, 0.4844], ["N", 0.8333, 0.5, 0.4844], ["N", 0.0, 0.8333, 0.4844], ["N", 1.0, 0.3333, 0.4844], ["Ga", 0.1667, 0.6667, 0.4417], ["Ga", 0.3333, 1.0, 0.4417], ["Ga", 0.1667, 0.1667, 0.4417], ["Ga", 0.3333, 0.5, 0.4417], ["Ga", 0.5, 0.8333, 0.4417], ["Ga", 0.5, 0.3333, 0.4417], ["Ga", 0.6667, 0.6667, 0.4417], ["Ga", 0.8333, 1.0, 0.4417], ["Ga", 0.6667, 0.1667, 0.4417], ["Ga", 0.8333, 0.5, 0.4417], ["Ga", 0.0, 0.8333, 0.4417], ["Ga", 1.0, 0.3333, 0.4417], ["N", 0.0, 0.5, 0.4278], ["N", 0.1667, 0.8333, 0.4278], ["N", 0.0, 0.0, 0.4278], ["N", 0.1667, 0.3333, 0.4278], ["N", 0.3333, 0.6667, 0.4278], ["N", 0.3333, 0.1667, 0.4278], ["N", 0.5, 0.5, 0.4278], ["N", 0.6667, 0.8333, 0.4278], ["N", 0.5, 0.0, 0.4278], ["N", 0.6667, 0.3333, 0.4278], ["N", 0.8333, 0.6667, 0.4278], ["N", 0.8333, 0.1667, 0.4278], ["Ga", 0.0, 0.5, 0.3851], ["Ga", 0.1667, 0.8333, 0.3851], ["Ga", 0.0, 0.0, 0.3851], ["Ga", 0.1667, 0.3333, 0.3851], ["Ga", 0.3333, 0.6667, 0.3851], ["Ga", 0.3333, 0.1667, 0.3851], ["Ga", 0.5, 0.5, 0.3851], ["Ga", 0.6667, 0.8333, 0.3851], ["Ga", 0.5, 0.0, 0.3851], ["Ga", 0.6667, 0.3333, 0.3851], ["Ga", 0.8333, 0.6667, 0.3851], ["Ga", 0.8333, 0.1667, 0.3851], ["N", 0.1667, 0.6667, 0.3712], ["N", 0.3333, 1.0, 0.3712], ["N", 0.1667, 0.1667, 0.3712], ["N", 0.3333, 0.5, 0.3712], ["N", 0.5, 0.8333, 0.3712], ["N", 0.5, 0.3333, 0.3712], ["N", 0.6667, 0.6667, 0.3712], ["N", 0.8333, 1.0, 0.3712], ["N", 0.6667, 0.1667, 0.3712], ["N", 0.8333, 0.5, 0.3712], ["N", 0.0, 0.8333, 0.3712], ["N", 1.0, 0.3333, 0.3712], ["H", 0.3333, 1.0, 0.3489], ["H", 0.1667, 0.1667, 0.3489], ["H", 0.3333, 0.5, 0.3489], ["H", 0.5, 0.8333, 0.3489], ["H", 0.6667, 0.6667, 0.3489], ["H", 0.6667, 0.1667, 0.3489], ["H", 0.8333, 0.5, 0.3489], ["H", 0.0, 0.8333, 0.3489], ["H", 1.0, 0.3333, 0.3489], ["Ga", 0.0003, 0.5015, 0.0005], ["Ga", 0.1682, 0.8387, 0.9979], ["Ga", 0.0023, 0.012, 0.0036], ["Ga", 0.1688, 0.334, 0.9992], ["Ga", 0.3323, 0.6718, 0.9993], ["Ga", 0.332, 0.1681, 0.0004], ["Ga", 0.5003, 0.5021, 0.0008], ["Ga", 0.6737, 0.8377, 0.9987], ["Ga", 0.4969, 0.9976, 0.0012], ["Ga", 0.6668, 0.3385, 0.0029], ["Ga", 0.8309, 0.6671, 0.0002], ["Ga", 0.834, 0.1672, 0.0018], ["N", 0.1643, 0.6707, 0.0135], ["N", 0.3335, 0.0016, 0.0141], ["N", 0.1715, 0.1732, 0.0161], ["N", 0.3342, 0.5061, 0.0133], ["N", 0.5046, 0.8349, 0.0131], ["N", 0.4986, 0.3346, 0.0148], ["N", 0.6658, 0.6694, 0.014], ["N", 0.8301, 0.0015, 0.0161], ["N", 0.664, 0.1676, 0.0143], ["N", 0.8357, 0.5028, 0.0148], ["N", 0.9996, 0.8379, 0.0121], ["N", 0.0021, 0.3351, 0.0133], ["Ga", 0.1667, 0.6676, 0.0562], ["Ga", 0.3331, 0.0002, 0.0565], ["Ga", 0.1681, 0.1684, 0.0575], ["Ga", 0.3334, 0.501, 0.0561], ["Ga", 0.5012, 0.8332, 0.0561], ["Ga", 0.4992, 0.3332, 0.057], ["Ga", 0.6664, 0.6673, 0.0565], ["Ga", 0.8319, 0.9995, 0.0576], ["Ga", 0.666, 0.1663, 0.0569], ["Ga", 0.8342, 0.5006, 0.0571], ["Ga", 0.0005, 0.8336, 0.056], ["Ga", 0.001, 0.3336, 0.0563], ["N", 0.0, 0.5, 0.0706], ["N", 0.1667, 0.8333, 0.0706], ["N", 0.0, 0.0, 0.0706], ["N", 0.1667, 0.3333, 0.0706], ["N", 0.3333, 0.6667, 0.0706], ["N", 0.3333, 0.1667, 0.0706], ["N", 0.5, 0.5, 0.0706], ["N", 0.6667, 0.8333, 0.0706], ["N", 0.5, 0.0, 0.0706], ["N", 0.6667, 0.3333, 0.0706], ["N", 0.8333, 0.6667, 0.0706], ["N", 0.8333, 0.1667, 0.0706], ["Ga", 0.0, 0.5, 0.1132], ["Ga", 0.1667, 0.8333, 0.1132], ["Ga", 0.0, 0.0, 0.1132], ["Ga", 0.1667, 0.3333, 0.1132], ["Ga", 0.3333, 0.6667, 0.1132], ["Ga", 0.3333, 0.1667, 0.1132], ["Ga", 0.5, 0.5, 0.1132], ["Ga", 0.6667, 0.8333, 0.1132], ["Ga", 0.5, 0.0, 0.1132], ["Ga", 0.6667, 0.3333, 0.1132], ["Ga", 0.8333, 0.6667, 0.1132], ["Ga", 0.8333, 0.1667, 0.1132], ["N", 0.1667, 0.6667, 0.1272], ["N", 0.3333, 1.0, 0.1272], ["N", 0.1667, 0.1667, 0.1272], ["N", 0.3333, 0.5, 0.1272], ["N", 0.5, 0.8333, 0.1272], ["N", 0.5, 0.3333, 0.1272], ["N", 0.6667, 0.6667, 0.1272], ["N", 0.8333, 1.0, 0.1272], ["N", 0.6667, 0.1667, 0.1272], ["N", 0.8333, 0.5, 0.1272], ["N", 0.0, 0.8333, 0.1272], ["N", 1.0, 0.3333, 0.1272], ["Ga", 0.1667, 0.6667, 0.1698], ["Ga", 0.3333, 1.0, 0.1698], ["Ga", 0.1667, 0.1667, 0.1698], ["Ga", 0.3333, 0.5, 0.1698], ["Ga", 0.5, 0.8333, 0.1698], ["Ga", 0.5, 0.3333, 0.1698], ["Ga", 0.6667, 0.6667, 0.1698], ["Ga", 0.8333, 1.0, 0.1698], ["Ga", 0.6667, 0.1667, 0.1698], ["Ga", 0.8333, 0.5, 0.1698], ["Ga", 0.0, 0.8333, 0.1698], ["Ga", 1.0, 0.3333, 0.1698], ["N", 0.0, 0.5, 0.1838], ["N", 0.1667, 0.8333, 0.1838], ["N", 0.0, 0.0, 0.1838], ["N", 0.1667, 0.3333, 0.1838], ["N", 0.3333, 0.6667, 0.1838], ["N", 0.3333, 0.1667, 0.1838], ["N", 0.5, 0.5, 0.1838], ["N", 0.6667, 0.8333, 0.1838], ["N", 0.5, 0.0, 0.1838], ["N", 0.6667, 0.3333, 0.1838], ["N", 0.8333, 0.6667, 0.1838], ["N", 0.8333, 0.1667, 0.1838], ["Ga", 0.0, 0.5, 0.2264], ["Ga", 0.1667, 0.8333, 0.2264], ["Ga", 0.0, 0.0, 0.2264], ["Ga", 0.1667, 0.3333, 0.2264], ["Ga", 0.3333, 0.6667, 0.2264], ["Ga", 0.3333, 0.1667, 0.2264], ["Ga", 0.5, 0.5, 0.2264], ["Ga", 0.6667, 0.8333, 0.2264], ["Ga", 0.5, 0.0, 0.2264], ["Ga", 0.6667, 0.3333, 0.2264], ["Ga", 0.8333, 0.6667, 0.2264], ["Ga", 0.8333, 0.1667, 0.2264], ["N", 0.1667, 0.6667, 0.2404], ["N", 0.3333, 1.0, 0.2404], ["N", 0.1667, 0.1667, 0.2404], ["N", 0.3333, 0.5, 0.2404], ["N", 0.5, 0.8333, 0.2404], ["N", 0.5, 0.3333, 0.2404], ["N", 0.6667, 0.6667, 0.2404], ["N", 0.8333, 1.0, 0.2404], ["N", 0.6667, 0.1667, 0.2404], ["N", 0.8333, 0.5, 0.2404], ["N", 0.0, 0.8333, 0.2404], ["N", 1.0, 0.3333, 0.2404], ["H", 0.3333, 1.0, 0.2626], ["H", 0.1667, 0.1667, 0.2626], ["H", 0.3333, 0.5, 0.2626], ["H", 0.5, 0.8333, 0.2626], ["H", 0.6667, 0.6667, 0.2626], ["H", 0.6667, 0.1667, 0.2626], ["H", 0.8333, 0.5, 0.2626], ["H", 0.0, 0.8333, 0.2626], ["H", 1.0, 0.3333, 0.2626], ["O", 0.2454, 0.0694, 0.8608], ["O", 0.3335, 0.9641, 0.8116], ["Ta", 0.8011, 0.3259, 0.6699], ["O", 0.0445, 0.7942, 0.8298], ["Ta", 0.8587, 0.817, 0.736], ["O", 0.4394, 0.7908, 0.9054], ["O", 0.7929, 0.6251, 0.9618], ["O", 0.1853, 0.1159, 0.8007], ["O", 0.8959, 0.4367, 0.7042], ["O", 0.4467, 0.3631, 0.8639], ["O", 0.3367, 0.0021, 0.9138], ["Ta", 0.7129, 0.4751, 0.7699], ["O", 0.4076, 0.5778, 0.7624], ["O", 0.6121, 0.366, 0.8172], ["Ta", 0.5104, 0.6751, 0.8911], ["O", 0.7268, 0.6203, 0.845], ["O", 0.9825, 0.8139, 0.6974], ["O", 0.8557, 0.5672, 0.7986], ["O", 0.5207, 0.0281, 0.7372], ["Ta", 0.8606, 0.7271, 0.8148], ["O", 0.7968, 0.165, 0.9618], ["O", 0.6153, 0.1298, 0.7992], ["Ta", 0.9507, 0.3846, 0.739], ["O", 0.8937, 0.91, 0.8301], ["O", 0.6908, 0.8204, 0.75], ["O", 0.1465, 0.8365, 0.6517], ["Ta", 0.5444, 0.6985, 0.6785], ["O", 0.0035, 0.3849, 0.8995], ["O", 0.9297, 0.2109, 0.7388], ["Ta", 0.3251, 0.8351, 0.9312], ["O", 0.9095, 0.8153, 0.7754], ["Al", 0.0171, 0.6832, 0.6707], ["Ta", 0.9975, 0.5249, 0.9207], ["Ta", 0.1787, 0.014, 0.6768], ["O", 0.7826, 0.6031, 0.7406], ["O", 0.1996, 0.8775, 0.9584], ["Ta", 0.5323, 0.4845, 0.8342], ["O", 0.1435, 0.6505, 0.6901], ["Ta", 0.8931, 0.9899, 0.938], ["O", 0.6862, 0.0781, 0.8539], ["Ta", 0.653, 0.1725, 0.944], ["O", 0.5061, 0.4743, 0.9607], ["Ta", 0.5553, 0.7377, 0.7778], ["O", 0.4988, 0.0025, 0.9585], ["O", 0.9319, 0.1409, 0.8532], ["Al", 0.8505, 0.8145, 0.6688], ["O", 0.8717, 0.0953, 0.9091], ["O", 0.367, 0.6758, 0.6533], ["O", 0.9674, 0.0056, 0.733], ["O", 0.1611, 0.4009, 0.6486], ["Ta", 0.3311, 0.2585, 0.7752], ["Al", 0.2642, 0.4839, 0.7388], ["O", 0.447, 0.8324, 0.778], ["O", 0.162, 0.1455, 0.6984], ["Ta", 0.1896, 0.9841, 0.8258], ["O", 0.1245, 0.5044, 0.7551], ["O", 0.6408, 0.6239, 0.7945], ["O", 0.2498, 0.1881, 0.91], ["O", 0.5311, 0.8562, 0.6945], ["O", 0.9984, 0.0988, 0.9686], ["O", 0.3717, 0.5034, 0.9105], ["Ta", 0.2093, 0.5338, 0.6779], ["O", 0.822, 0.3422, 0.8538], ["O", 0.6333, 0.852, 0.8143], ["O", 0.9977, 0.4955, 0.9598], ["O", 0.3188, 0.9931, 0.6977], ["O", 0.9744, 0.5092, 0.6514], ["Ta", 0.7576, 0.9485, 0.844], ["O", 0.7029, 0.1964, 0.9062], ["O", 0.6663, 0.334, 0.9613], ["O", 0.0227, 0.937, 0.9282], ["O", 0.6653, 0.1863, 0.6948], ["Al", 0.211, 0.0277, 0.9344], ["O", 0.47, 0.6112, 0.8532], ["O", 0.6768, 0.355, 0.649], ["O", 0.3059, 0.1682, 0.961], ["Al", 0.0713, 0.1903, 0.7239], ["O", 0.1534, 0.6964, 0.9121], ["Ta", 0.8594, 0.2179, 0.8782], ["O", 0.2219, 0.2997, 0.7489], ["O", 0.5159, 0.1767, 0.8647], ["O", 0.3287, 0.7199, 0.9611], ["O", 0.993, 0.9728, 0.6532], ["O", 0.5179, 0.5505, 0.6537], ["Ta", 0.463, 0.0121, 0.7755], ["O", 0.512, 0.3371, 0.9171], ["O", 0.8477, 0.2103, 0.6499], ["O", 0.3819, 0.3865, 0.8065], ["Ta", 0.6447, 0.2287, 0.8363], ["O", 0.8601, 0.6748, 0.6517], ["O", 0.7316, 0.8637, 0.9594], ["Ta", 0.6697, 0.5099, 0.9328], ["O", 0.5194, 0.3718, 0.7606], ["O", 0.6443, 0.6384, 0.9114], ["Al", 0.3848, 0.1992, 0.8835], ["O", 0.4972, 0.0112, 0.6522], ["O", 0.8265, 0.5104, 0.9122], ["Ta", 0.3391, 0.3493, 0.9349], ["O", 0.3607, 0.1072, 0.7652], ["O", 0.1254, 0.3853, 0.7085], ["O", 0.7, 0.828, 0.6509], ["O", 0.6863, 0.8428, 0.8775], ["O", 0.3712, 0.5744, 0.7043], ["O", 0.7186, 0.7448, 0.6989], ["Ta", 0.4995, 0.0087, 0.6933], ["O", 0.2139, 0.3609, 0.9602], ["O", 0.7942, 0.3633, 0.7607], ["O", 0.2958, 0.1361, 0.6493]]}, "structure_after_r2scan": {"lattice_angstrom": [[9.567, 5.524, 0.0], [-9.567, 5.524, 0.0], [0.0, 0.0, 45.879]], "sites_fractional": [["Ga", 0.9933, 0.4947, 0.6117], ["Ga", 0.1629, 0.8316, 0.6117], ["Ga", 0.9959, 0.9951, 0.6126], ["Ga", 0.1622, 0.336, 0.611], ["Ga", 0.3345, 0.6641, 0.6126], ["Ga", 0.3264, 0.162, 0.6107], ["Ga", 0.4989, 0.5013, 0.6134], ["Ga", 0.6674, 0.8303, 0.6114], ["Ga", 0.4955, 0.9978, 0.6131], ["Ga", 0.6616, 0.3318, 0.6096], ["Ga", 0.8329, 0.6618, 0.6109], ["Ga", 0.8303, 0.1662, 0.6106], ["N", 0.1655, 0.6633, 0.5992], ["N", 0.3302, 0.9965, 0.5974], ["N", 0.1595, 0.1661, 0.5983], ["N", 0.3335, 0.4992, 0.5975], ["N", 0.4999, 0.8322, 0.5988], ["N", 0.4934, 0.3319, 0.5985], ["N", 0.6663, 0.6631, 0.5974], ["N", 0.8318, 0.9996, 0.5982], ["N", 0.6611, 0.163, 0.5975], ["N", 0.83, 0.4966, 0.5964], ["N", 0.9976, 0.8316, 0.5967], ["N", 0.9949, 0.332, 0.5965], ["Ga", 0.1667, 0.6662, 0.5558], ["Ga", 0.3331, 0.9991, 0.5552], ["Ga", 0.165, 0.1665, 0.5554], ["Ga", 0.3339, 0.5002, 0.5553], ["Ga", 0.5, 0.8334, 0.5557], ["Ga", 0.4988, 0.3338, 0.5554], ["Ga", 0.6666, 0.6658, 0.5552], ["Ga", 0.8336, 1.0, 0.5553], ["Ga", 0.6656, 0.1656, 0.5551], ["Ga", 0.8335, 0.5001, 0.5545], ["Ga", 0.9998, 0.8333, 0.5549], ["Ga", 0.9994, 0.3335, 0.5547], ["N", 0.0, 0.5, 0.541], ["N", 0.1667, 0.8333, 0.541], ["N", 0.0, 0.0, 0.541], ["N", 0.1667, 0.3333, 0.541], ["N", 0.3333, 0.6667, 0.541], ["N", 0.3333, 0.1667, 0.541], ["N", 0.5, 0.5, 0.541], ["N", 0.6667, 0.8333, 0.541], ["N", 0.5, 0.0, 0.541], ["N", 0.6667, 0.3333, 0.541], ["N", 0.8333, 0.6667, 0.541], ["N", 0.8333, 0.1667, 0.541], ["Ga", 0.0, 0.5, 0.4983], ["Ga", 0.1667, 0.8333, 0.4983], ["Ga", 0.0, 0.0, 0.4983], ["Ga", 0.1667, 0.3333, 0.4983], ["Ga", 0.3333, 0.6667, 0.4983], ["Ga", 0.3333, 0.1667, 0.4983], ["Ga", 0.5, 0.5, 0.4983], ["Ga", 0.6667, 0.8333, 0.4983], ["Ga", 0.5, 0.0, 0.4983], ["Ga", 0.6667, 0.3333, 0.4983], ["Ga", 0.8333, 0.6667, 0.4983], ["Ga", 0.8333, 0.1667, 0.4983], ["N", 0.1667, 0.6667, 0.4844], ["N", 0.3333, 1.0, 0.4844], ["N", 0.1667, 0.1667, 0.4844], ["N", 0.3333, 0.5, 0.4844], ["N", 0.5, 0.8333, 0.4844], ["N", 0.5, 0.3333, 0.4844], ["N", 0.6667, 0.6667, 0.4844], ["N", 0.8333, 1.0, 0.4844], ["N", 0.6667, 0.1667, 0.4844], ["N", 0.8333, 0.5, 0.4844], ["N", 0.0, 0.8333, 0.4844], ["N", 1.0, 0.3333, 0.4844], ["Ga", 0.1667, 0.6667, 0.4417], ["Ga", 0.3333, 1.0, 0.4417], ["Ga", 0.1667, 0.1667, 0.4417], ["Ga", 0.3333, 0.5, 0.4417], ["Ga", 0.5, 0.8333, 0.4417], ["Ga", 0.5, 0.3333, 0.4417], ["Ga", 0.6667, 0.6667, 0.4417], ["Ga", 0.8333, 1.0, 0.4417], ["Ga", 0.6667, 0.1667, 0.4417], ["Ga", 0.8333, 0.5, 0.4417], ["Ga", 0.0, 0.8333, 0.4417], ["Ga", 1.0, 0.3333, 0.4417], ["N", 0.0, 0.5, 0.4278], ["N", 0.1667, 0.8333, 0.4278], ["N", 0.0, 0.0, 0.4278], ["N", 0.1667, 0.3333, 0.4278], ["N", 0.3333, 0.6667, 0.4278], ["N", 0.3333, 0.1667, 0.4278], ["N", 0.5, 0.5, 0.4278], ["N", 0.6667, 0.8333, 0.4278], ["N", 0.5, 0.0, 0.4278], ["N", 0.6667, 0.3333, 0.4278], ["N", 0.8333, 0.6667, 0.4278], ["N", 0.8333, 0.1667, 0.4278], ["Ga", 0.0, 0.5, 0.3851], ["Ga", 0.1667, 0.8333, 0.3851], ["Ga", 0.0, 0.0, 0.3851], ["Ga", 0.1667, 0.3333, 0.3851], ["Ga", 0.3333, 0.6667, 0.3851], ["Ga", 0.3333, 0.1667, 0.3851], ["Ga", 0.5, 0.5, 0.3851], ["Ga", 0.6667, 0.8333, 0.3851], ["Ga", 0.5, 0.0, 0.3851], ["Ga", 0.6667, 0.3333, 0.3851], ["Ga", 0.8333, 0.6667, 0.3851], ["Ga", 0.8333, 0.1667, 0.3851], ["N", 0.1667, 0.6667, 0.3712], ["N", 0.3333, 1.0, 0.3712], ["N", 0.1667, 0.1667, 0.3712], ["N", 0.3333, 0.5, 0.3712], ["N", 0.5, 0.8333, 0.3712], ["N", 0.5, 0.3333, 0.3712], ["N", 0.6667, 0.6667, 0.3712], ["N", 0.8333, 1.0, 0.3712], ["N", 0.6667, 0.1667, 0.3712], ["N", 0.8333, 0.5, 0.3712], ["N", 0.0, 0.8333, 0.3712], ["N", 1.0, 0.3333, 0.3712], ["H", 0.3333, 1.0, 0.3489], ["H", 0.1667, 0.1667, 0.3489], ["H", 0.3333, 0.5, 0.3489], ["H", 0.5, 0.8333, 0.3489], ["H", 0.6667, 0.6667, 0.3489], ["H", 0.6667, 0.1667, 0.3489], ["H", 0.8333, 0.5, 0.3489], ["H", 0.0, 0.8333, 0.3489], ["H", 1.0, 0.3333, 0.3489], ["Ga", 0.0034, 0.5005, 0.9997], ["Ga", 0.1719, 0.838, 0.9974], ["Ga", 0.0046, 0.0124, 0.0031], ["Ga", 0.1732, 0.3332, 0.9978], ["Ga", 0.3357, 0.6712, 0.999], ["Ga", 0.3353, 0.1669, 0.0005], ["Ga", 0.5034, 0.5015, 0.0003], ["Ga", 0.6766, 0.8365, 0.9986], ["Ga", 0.5003, 0.9978, 0.0004], ["Ga", 0.671, 0.3384, 0.0027], ["Ga", 0.8349, 0.6673, 0.0005], ["Ga", 0.8365, 0.1664, 0.0006], ["N", 0.1676, 0.6701, 0.013], ["N", 0.3366, 0.0002, 0.014], ["N", 0.1744, 0.1729, 0.0157], ["N", 0.3371, 0.5054, 0.0129], ["N", 0.5072, 0.8351, 0.0127], ["N", 0.5021, 0.3341, 0.0146], ["N", 0.6687, 0.6685, 0.014], ["N", 0.8326, 0.0017, 0.0158], ["N", 0.6672, 0.167, 0.014], ["N", 0.8398, 0.5025, 0.0148], ["N", 0.004, 0.8391, 0.0119], ["N", 0.0053, 0.3338, 0.0126], ["Ga", 0.1669, 0.6676, 0.0559], ["Ga", 0.3335, 1.0, 0.0564], ["Ga", 0.1683, 0.1686, 0.0573], ["Ga", 0.3336, 0.5008, 0.0558], ["Ga", 0.5014, 0.8334, 0.0559], ["Ga", 0.4996, 0.3332, 0.0569], ["Ga", 0.6665, 0.6672, 0.0564], ["Ga", 0.8322, 0.9997, 0.0574], ["Ga", 0.6663, 0.1661, 0.0567], ["Ga", 0.8347, 0.5006, 0.057], ["Ga", 0.0012, 0.834, 0.0559], ["Ga", 0.0014, 0.3334, 0.0559], ["N", 0.0, 0.5, 0.0706], ["N", 0.1667, 0.8333, 0.0706], ["N", 0.0, 0.0, 0.0706], ["N", 0.1667, 0.3333, 0.0706], ["N", 0.3333, 0.6667, 0.0706], ["N", 0.3333, 0.1667, 0.0706], ["N", 0.5, 0.5, 0.0706], ["N", 0.6667, 0.8333, 0.0706], ["N", 0.5, 0.0, 0.0706], ["N", 0.6667, 0.3333, 0.0706], ["N", 0.8333, 0.6667, 0.0706], ["N", 0.8333, 0.1667, 0.0706], ["Ga", 0.0, 0.5, 0.1132], ["Ga", 0.1667, 0.8333, 0.1132], ["Ga", 0.0, 0.0, 0.1132], ["Ga", 0.1667, 0.3333, 0.1132], ["Ga", 0.3333, 0.6667, 0.1132], ["Ga", 0.3333, 0.1667, 0.1132], ["Ga", 0.5, 0.5, 0.1132], ["Ga", 0.6667, 0.8333, 0.1132], ["Ga", 0.5, 0.0, 0.1132], ["Ga", 0.6667, 0.3333, 0.1132], ["Ga", 0.8333, 0.6667, 0.1132], ["Ga", 0.8333, 0.1667, 0.1132], ["N", 0.1667, 0.6667, 0.1272], ["N", 0.3333, 1.0, 0.1272], ["N", 0.1667, 0.1667, 0.1272], ["N", 0.3333, 0.5, 0.1272], ["N", 0.5, 0.8333, 0.1272], ["N", 0.5, 0.3333, 0.1272], ["N", 0.6667, 0.6667, 0.1272], ["N", 0.8333, 1.0, 0.1272], ["N", 0.6667, 0.1667, 0.1272], ["N", 0.8333, 0.5, 0.1272], ["N", 0.0, 0.8333, 0.1272], ["N", 1.0, 0.3333, 0.1272], ["Ga", 0.1667, 0.6667, 0.1698], ["Ga", 0.3333, 1.0, 0.1698], ["Ga", 0.1667, 0.1667, 0.1698], ["Ga", 0.3333, 0.5, 0.1698], ["Ga", 0.5, 0.8333, 0.1698], ["Ga", 0.5, 0.3333, 0.1698], ["Ga", 0.6667, 0.6667, 0.1698], ["Ga", 0.8333, 1.0, 0.1698], ["Ga", 0.6667, 0.1667, 0.1698], ["Ga", 0.8333, 0.5, 0.1698], ["Ga", 0.0, 0.8333, 0.1698], ["Ga", 1.0, 0.3333, 0.1698], ["N", 0.0, 0.5, 0.1838], ["N", 0.1667, 0.8333, 0.1838], ["N", 0.0, 0.0, 0.1838], ["N", 0.1667, 0.3333, 0.1838], ["N", 0.3333, 0.6667, 0.1838], ["N", 0.3333, 0.1667, 0.1838], ["N", 0.5, 0.5, 0.1838], ["N", 0.6667, 0.8333, 0.1838], ["N", 0.5, 0.0, 0.1838], ["N", 0.6667, 0.3333, 0.1838], ["N", 0.8333, 0.6667, 0.1838], ["N", 0.8333, 0.1667, 0.1838], ["Ga", 0.0, 0.5, 0.2264], ["Ga", 0.1667, 0.8333, 0.2264], ["Ga", 0.0, 0.0, 0.2264], ["Ga", 0.1667, 0.3333, 0.2264], ["Ga", 0.3333, 0.6667, 0.2264], ["Ga", 0.3333, 0.1667, 0.2264], ["Ga", 0.5, 0.5, 0.2264], ["Ga", 0.6667, 0.8333, 0.2264], ["Ga", 0.5, 0.0, 0.2264], ["Ga", 0.6667, 0.3333, 0.2264], ["Ga", 0.8333, 0.6667, 0.2264], ["Ga", 0.8333, 0.1667, 0.2264], ["N", 0.1667, 0.6667, 0.2404], ["N", 0.3333, 1.0, 0.2404], ["N", 0.1667, 0.1667, 0.2404], ["N", 0.3333, 0.5, 0.2404], ["N", 0.5, 0.8333, 0.2404], ["N", 0.5, 0.3333, 0.2404], ["N", 0.6667, 0.6667, 0.2404], ["N", 0.8333, 1.0, 0.2404], ["N", 0.6667, 0.1667, 0.2404], ["N", 0.8333, 0.5, 0.2404], ["N", 0.0, 0.8333, 0.2404], ["N", 1.0, 0.3333, 0.2404], ["H", 0.3333, 1.0, 0.2626], ["H", 0.1667, 0.1667, 0.2626], ["H", 0.3333, 0.5, 0.2626], ["H", 0.5, 0.8333, 0.2626], ["H", 0.6667, 0.6667, 0.2626], ["H", 0.6667, 0.1667, 0.2626], ["H", 0.8333, 0.5, 0.2626], ["H", 0.0, 0.8333, 0.2626], ["H", 1.0, 0.3333, 0.2626], ["O", 0.2212, 0.0256, 0.8593], ["O", 0.2763, 0.9122, 0.8061], ["Ta", 0.7844, 0.3047, 0.6715], ["O", 0.0195, 0.7438, 0.8292], ["Ta", 0.8412, 0.7921, 0.736], ["O", 0.4497, 0.7849, 0.9049], ["O", 0.8064, 0.6297, 0.962], ["O", 0.1657, 0.0884, 0.7992], ["O", 0.883, 0.4166, 0.7051], ["O", 0.4361, 0.3205, 0.8651], ["O", 0.3392, 0.9965, 0.9118], ["Ta", 0.6944, 0.4513, 0.7692], ["O", 0.395, 0.554, 0.7617], ["O", 0.5991, 0.3342, 0.8181], ["Ta", 0.5187, 0.6654, 0.8905], ["O", 0.7112, 0.5918, 0.8458], ["O", 0.9697, 0.7967, 0.6971], ["O", 0.839, 0.543, 0.798], ["O", 0.4692, 0.9656, 0.7383], ["Ta", 0.8395, 0.6965, 0.815], ["O", 0.7943, 0.1575, 0.9605], ["O", 0.587, 0.0931, 0.7992], ["Ta", 0.938, 0.3642, 0.7399], ["O", 0.9308, 0.9045, 0.8327], ["O", 0.6691, 0.7881, 0.7496], ["O", 0.1347, 0.822, 0.6515], ["Ta", 0.5297, 0.6796, 0.6786], ["O", 0.0058, 0.3761, 0.8983], ["O", 0.9128, 0.1886, 0.7385], ["Ta", 0.3349, 0.829, 0.9302], ["O", 0.8889, 0.7902, 0.776], ["Al", 0.0063, 0.6691, 0.671], ["Ta", 0.0075, 0.5196, 0.92], ["Ta", 0.164, 0.9984, 0.6764], ["O", 0.769, 0.5785, 0.7397], ["O", 0.2069, 0.8715, 0.9576], ["Ta", 0.5173, 0.4464, 0.836], ["O", 0.1326, 0.638, 0.6907], ["Ta", 0.8945, 0.9823, 0.938], ["O", 0.6945, 0.0552, 0.8519], ["Ta", 0.6544, 0.1725, 0.9427], ["O", 0.5158, 0.4734, 0.9607], ["Ta", 0.5449, 0.7042, 0.7793], ["O", 0.5016, 0.0016, 0.9575], ["O", 0.946, 0.1387, 0.8522], ["Al", 0.8371, 0.7983, 0.6687], ["O", 0.8705, 0.0799, 0.9076], ["O", 0.3536, 0.6588, 0.6536], ["O", 0.9477, 0.9806, 0.7335], ["O", 0.1509, 0.3842, 0.6488], ["Ta", 0.3146, 0.2339, 0.7757], ["Al", 0.2496, 0.4607, 0.7387], ["O", 0.4492, 0.8053, 0.7857], ["O", 0.1419, 0.1252, 0.6985], ["Ta", 0.1416, 0.9434, 0.8252], ["O", 0.1122, 0.4827, 0.7559], ["O", 0.6237, 0.5833, 0.7944], ["O", 0.2568, 0.1744, 0.9096], ["O", 0.519, 0.8383, 0.6936], ["O", 0.9994, 0.0974, 0.9679], ["O", 0.3826, 0.4937, 0.9099], ["Ta", 0.1923, 0.516, 0.678], ["O", 0.8128, 0.3178, 0.8524], ["O", 0.6764, 0.83, 0.813], ["O", 0.0083, 0.4915, 0.9591], ["O", 0.3036, 0.979, 0.6972], ["O", 0.966, 0.493, 0.6522], ["Ta", 0.782, 0.9397, 0.8436], ["O", 0.7051, 0.1856, 0.905], ["O", 0.6831, 0.3379, 0.9616], ["O", 0.0261, 0.9309, 0.929], ["O", 0.6462, 0.1649, 0.6969], ["Al", 0.2145, 0.0186, 0.9348], ["O", 0.4664, 0.5851, 0.8539], ["O", 0.6676, 0.3402, 0.6498], ["O", 0.3141, 0.1595, 0.9609], ["Al", 0.0537, 0.1657, 0.7249], ["O", 0.1647, 0.6909, 0.9112], ["Ta", 0.8657, 0.2095, 0.8771], ["O", 0.2053, 0.2758, 0.749], ["O", 0.4982, 0.1304, 0.8627], ["O", 0.3363, 0.7154, 0.9602], ["O", 0.9792, 0.9567, 0.6528], ["O", 0.5066, 0.5354, 0.6531], ["Ta", 0.4286, 0.9679, 0.7776], ["O", 0.5284, 0.3346, 0.9197], ["O", 0.8331, 0.1939, 0.6506], ["O", 0.3682, 0.3587, 0.8081], ["Ta", 0.633, 0.195, 0.8355], ["O", 0.8504, 0.6612, 0.6512], ["O", 0.7332, 0.8579, 0.9595], ["Ta", 0.6828, 0.5099, 0.9336], ["O", 0.503, 0.3516, 0.7599], ["O", 0.6541, 0.6348, 0.9114], ["Al", 0.3622, 0.144, 0.8817], ["O", 0.4837, 0.9958, 0.6528], ["O", 0.8388, 0.5102, 0.9122], ["Ta", 0.3521, 0.3397, 0.9339], ["O", 0.3572, 0.094, 0.7662], ["O", 0.111, 0.3686, 0.7089], ["O", 0.6871, 0.8119, 0.651], ["O", 0.6961, 0.8262, 0.8755], ["O", 0.3572, 0.5546, 0.7039], ["O", 0.7069, 0.7263, 0.6987], ["Ta", 0.4812, 0.9873, 0.6941], ["O", 0.2272, 0.3535, 0.9594], ["O", 0.778, 0.3393, 0.7612], ["O", 0.2805, 0.1222, 0.649]]}, "definitions": "The barrier for holes is the channel's valence edge less the insulator's, and that for electrons is the insulator's conduction edge less the channel's. By our own rule, the glass's valence edge passes over one filled level for every 20 anions, which in oxides usually puts it 0.2 to 0.7 eV under the highest, and with nitrogen can put it further. Its conduction edge passes over up to as many empty levels that are spread over fewer than ten atoms.", "run_times": ["r²SCAN and HSE06 on the channel's crystal (4 atoms): 11 s on 16 vCPUs (Intel Xeon).", "melt, quench and vibrations of the glass with PET-MAD, 6 runs (99 atoms): 953 to 1,958 s each on 4 vCPUs (AMD EPYC, Intel Xeon).", "r²SCAN relaxation of the glass in the DFT code, 6 runs (99 atoms): 158 to 726 s each on 16 vCPUs (AMD EPYC, Intel Xeon).", "levels of the glass in the DFT code, once with HSE06 and twice with dielectric-dependent PBE0, 6 runs (99 atoms): 234 to 569 s each on 16 vCPUs (AMD EPYC, Intel Xeon).", "melt and quench of the insulator on the channel with PET-MAD, 10 runs (276 atoms): 786 to 1,483 s each on 16 vCPUs (AMD EPYC, Intel Xeon).", "r²SCAN relaxation of the stack in the DFT code, 10 runs (366 atoms): 371 to 963 s each on 16 vCPUs (AMD EPYC, Intel Xeon)."]}